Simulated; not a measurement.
{"formula": "Cs2Ag2PbBr6", "space_group": "C2/m", "property": "spin–orbit splittings at the band edges", "method": {"name": "r²SCAN with spin–orbit coupling", "program": "dft", "known_error": "In our tests on 11 semiconductors with no atom heavier than tellurium, r²SCAN's split-off energies were typically 5% under the measured ones (in Carrier and Wei, arXiv:cond-mat/0403409), while its gaps are usually too narrow, and its spin splittings have had only one test against measurement (Sakano et al., arXiv:1205.3005)."}, "notes": ["The bands, and so the gap, were made self-consistent with spin–orbit coupling, with no atom moved.", "The crystal has an inversion, which with time reversal keeps every level twofold, so no band's spins are split.", "Coordinates of k are in the reciprocal axes of the conventional cell.", "The remaining notes are on the crystal's structure and ground state.", "r²SCAN+rVV10 puts Cu's and Ag's filled d levels too high, so such a compound's gap is typically 1 to 2 eV too narrow, and can close.", "With spin–orbit coupling a gap in r²SCAN+rVV10 is usually too narrow, so it needn't be nearer the real one than the gap without."], "structure": {"cell": {"a": 14.939, "b": 7.874, "c": 7.833, "beta": 119.41}, "sites": [["Cs", "4i", 0.2438, 0, 0.7058], ["Ag", "4i", 0.4239, 0, 0.3032], ["Pb", "2a", 0, 0, 0], ["Br", "4i", 0.2282, 0, 0.1553], ["Br", "8j", 0.0499, 0.2567, 0.3145]], "relaxed_in": "r²SCAN+rVV10", "starting_structure": "a calculated one from the Alexandria database"}, "values": {"r²SCAN_gap_without_the_coupling_eV": 2.43, "r²SCAN_gap_with_the_coupling_eV": 2.19, "valence_top_at": "near k = (0, 0.33, 0.5)", "conduction_bottom_at": "zone-boundary point k = (0, 0, 0.5)", "valence_spin_splitting_meV": 0, "valence_spin_splitting_coefficient_α_eV_Å": 0, "conduction_spin_splitting_meV": 0, "conduction_spin_splitting_coefficient_α_eV_Å": 0}, "ground_state": {"method": "r²SCAN+rVV10", "program": "dft", "energy_above_hull_meV_per_atom": 56, "magnetic_order": "none"}, "notes_on_the_results": {"notes": ["Without the coupling, neither edge is a threefold level that lies clear of the other bands, so no split-off energy is given."]}, "run_times": {"this_property": ["r²SCAN single point, 2 runs (11 atoms): 12 s (24 k-points) and 28 s (120 k-points) on 4 vCPUs (Intel Xeon).", "r²SCAN single point with band energies, 2 runs (11 atoms, 24 k-points): 10 s (bands at 54 k-points) and 12 s (bands at 67 k-points) on 16 vCPUs (Intel Xeon).", "r²SCAN single point with band energies (11 atoms, 24 k-points, bands at 15 k-points): 18 s on 4 vCPUs (Intel Xeon).", "r²SCAN+SOC single point with band energies (11 atoms, 24 k-points, with a search for the band edges over many further k-points): 20 s on 16 vCPUs (Intel Xeon).", "Together these used 15 vCPU-minutes."]}}